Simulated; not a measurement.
{"material": "amorphous Nd₀.₇P₀.₃O₁.₈ on GaN", "family": "amorphous insulators on GaN and silicon carbide", "design": {"channel": "GaN", "host": "Nd", "guest": "P", "share": 0.3, "nitrogen": 0}, "what": "one periodic stack of amorphous Nd₀.₇P₀.₃O₁.₈ and GaN(0001), with two interfaces", "formula": "Ga120Nd25H18N120O74P11", "method": "Quenched from the melt with the learned potential PET-MAD, and partly relaxed in r²SCAN (our DFT code) with the channel's inner planes held. The barriers use this stack's line-up, HSE06 edges for the channel, and dielectric-dependent PBE0 edges for the vibrating glass. The channel is two mirrored halves, whose backs are capped with hydrogen and face each other across a gap.", "check_against_measurements": {"summary": "Barriers for holes were compared with 18 photoemission values from three groups, mostly of simple oxides on GaN. A change of insulator within one group's values was 0.63 eV off, against 1.03 eV for predicting no change, but among the metal oxides alone it was hardly better than predicting no change. Barriers for electrons failed the same check (1.6 eV off, no better than no change), and oxynitrides, the interface's own dipole and the other properties are unchecked.", "properties": {"barrier for holes": {"bar": "missed, with an error in a change of 0.63 eV, where 0.5 was allowed and predicting no change gives 1.03", "least_change_taken_as_resolved": "0.65 eV"}}, "failed": {"barrier for electrons": "an error in a change of 1.63 eV, against a bar of 0.50 and 1.60 for predicting no change"}}, "known_limit": "Against 12 measured cases on GaN and SiC, ten of this method's conduction edges were within about 0.8 eV, as often high as low. MgO's was about 3 eV too low, and that of an oxide of Al and Ti 1.5 eV too high. So a change in the barrier for electrons between insulators was no better than predicting none. Where our DFT code holds a lanthanide's 4f shell in the core, it uses pslibrary's PAW files with an added f projector. That projector was set by agreement with VASP, so a repeat in VASP isn't wholly independent.", "caveats": ["The learned potential treated Nd as La. DFT has Nd with its 4f shell in the core, so the edges leave out any 4f levels.", "By our own rule, a cell is partly crystallised if its cations' strongest Bragg peak is over half a perfect crystal's. Glassy ones have 0.15 to 0.4 of it, and some lie between.", "The hybrid's gaps of these glasses can miss those of real films by about 2 eV either way. Silica's is 9.9 eV against a measured 8.9 (Afanas'ev and Stesmans, 2000), and MgO's barriers on GaN are 2.3 eV for holes and 0.1 for electrons, against a measured 1.2 and 2.8 (Supardan and colleagues, 2019)."], "quench_ps": 13.8, "partly_crystallised": false, "strongest_bragg_peak_of_the_cations": 0.239, "barriers_ev": {"electrons": 3.036, "holes": 0.167}, "r2scan_gap_at_one_k_point_ev": 1.497, "largest_force_left_ev_angstrom": 0.252, "structure_from_learned_potential": {"lattice_angstrom": [[9.567, 5.524, 0.0], [-9.567, 5.524, 0.0], [0.0, 0.0, 46.772]], "sites_fractional": [["Ga", 0.004, 0.4994, 0.5998], ["Ga", 0.1683, 0.836, 0.5992], ["Ga", 0.0023, 0.0003, 0.5976], ["Ga", 0.1669, 0.3341, 0.5986], ["Ga", 0.334, 0.6664, 0.5982], ["Ga", 0.3348, 0.1656, 0.5973], ["Ga", 0.4982, 0.498, 0.5969], ["Ga", 0.6651, 0.8322, 0.5996], ["Ga", 0.4973, 0.9973, 0.6003], ["Ga", 0.6657, 0.3305, 0.5971], ["Ga", 0.8275, 0.6602, 0.5999], ["Ga", 0.837, 0.1664, 0.6023], ["N", 0.1666, 0.6692, 0.5862], ["N", 0.3328, 0.9986, 0.5848], ["N", 0.1678, 0.1689, 0.5853], ["N", 0.3334, 0.4988, 0.5851], ["N", 0.4999, 0.8322, 0.586], ["N", 0.4997, 0.3313, 0.5846], ["N", 0.6663, 0.6665, 0.5859], ["N", 0.8339, 0.9989, 0.587], ["N", 0.6694, 0.1648, 0.5869], ["N", 0.8364, 0.4987, 0.5867], ["N", 0.9953, 0.8279, 0.5869], ["N", 0.9992, 0.3318, 0.586], ["Ga", 0.1665, 0.6671, 0.5442], ["Ga", 0.3337, 0.9995, 0.5437], ["Ga", 0.1671, 0.1676, 0.5436], ["Ga", 0.3331, 0.4997, 0.5435], ["Ga", 0.5, 0.8335, 0.5442], ["Ga", 0.4998, 0.3327, 0.5431], ["Ga", 0.6671, 0.6674, 0.5439], ["Ga", 0.8331, 0.0003, 0.5446], ["Ga", 0.6673, 0.1658, 0.5447], ["Ga", 0.8345, 0.5002, 0.5442], ["Ga", 0.9993, 0.8321, 0.5443], ["Ga", 0.9992, 0.3326, 0.5443], ["N", 0.0, 0.5, 0.5307], ["N", 0.1667, 0.8333, 0.5307], ["N", 0.0, 0.0, 0.5307], ["N", 0.1667, 0.3333, 0.5307], ["N", 0.3333, 0.6667, 0.5307], ["N", 0.3333, 0.1667, 0.5307], ["N", 0.5, 0.5, 0.5307], ["N", 0.6667, 0.8333, 0.5307], ["N", 0.5, 0.0, 0.5307], ["N", 0.6667, 0.3333, 0.5307], ["N", 0.8333, 0.6667, 0.5307], ["N", 0.8333, 0.1667, 0.5307], ["Ga", 0.0, 0.5, 0.4888], ["Ga", 0.1667, 0.8333, 0.4888], ["Ga", 0.0, 0.0, 0.4888], ["Ga", 0.1667, 0.3333, 0.4888], ["Ga", 0.3333, 0.6667, 0.4888], ["Ga", 0.3333, 0.1667, 0.4888], ["Ga", 0.5, 0.5, 0.4888], ["Ga", 0.6667, 0.8333, 0.4888], ["Ga", 0.5, 0.0, 0.4888], ["Ga", 0.6667, 0.3333, 0.4888], ["Ga", 0.8333, 0.6667, 0.4888], ["Ga", 0.8333, 0.1667, 0.4888], ["N", 0.1667, 0.6667, 0.4751], ["N", 0.3333, 1.0, 0.4751], ["N", 0.1667, 0.1667, 0.4751], ["N", 0.3333, 0.5, 0.4751], ["N", 0.5, 0.8333, 0.4751], ["N", 0.5, 0.3333, 0.4751], ["N", 0.6667, 0.6667, 0.4751], ["N", 0.8333, 1.0, 0.4751], ["N", 0.6667, 0.1667, 0.4751], ["N", 0.8333, 0.5, 0.4751], ["N", 0.0, 0.8333, 0.4751], ["N", 1.0, 0.3333, 0.4751], ["Ga", 0.1667, 0.6667, 0.4333], ["Ga", 0.3333, 1.0, 0.4333], ["Ga", 0.1667, 0.1667, 0.4333], ["Ga", 0.3333, 0.5, 0.4333], ["Ga", 0.5, 0.8333, 0.4333], ["Ga", 0.5, 0.3333, 0.4333], ["Ga", 0.6667, 0.6667, 0.4333], ["Ga", 0.8333, 1.0, 0.4333], ["Ga", 0.6667, 0.1667, 0.4333], ["Ga", 0.8333, 0.5, 0.4333], ["Ga", 0.0, 0.8333, 0.4333], ["Ga", 1.0, 0.3333, 0.4333], ["N", 0.0, 0.5, 0.4196], ["N", 0.1667, 0.8333, 0.4196], ["N", 0.0, 0.0, 0.4196], ["N", 0.1667, 0.3333, 0.4196], ["N", 0.3333, 0.6667, 0.4196], ["N", 0.3333, 0.1667, 0.4196], ["N", 0.5, 0.5, 0.4196], ["N", 0.6667, 0.8333, 0.4196], ["N", 0.5, 0.0, 0.4196], ["N", 0.6667, 0.3333, 0.4196], ["N", 0.8333, 0.6667, 0.4196], ["N", 0.8333, 0.1667, 0.4196], ["Ga", 0.0, 0.5, 0.3778], ["Ga", 0.1667, 0.8333, 0.3778], ["Ga", 0.0, 0.0, 0.3778], ["Ga", 0.1667, 0.3333, 0.3778], ["Ga", 0.3333, 0.6667, 0.3778], ["Ga", 0.3333, 0.1667, 0.3778], ["Ga", 0.5, 0.5, 0.3778], ["Ga", 0.6667, 0.8333, 0.3778], ["Ga", 0.5, 0.0, 0.3778], ["Ga", 0.6667, 0.3333, 0.3778], ["Ga", 0.8333, 0.6667, 0.3778], ["Ga", 0.8333, 0.1667, 0.3778], ["N", 0.1667, 0.6667, 0.3641], ["N", 0.3333, 1.0, 0.3641], ["N", 0.1667, 0.1667, 0.3641], ["N", 0.3333, 0.5, 0.3641], ["N", 0.5, 0.8333, 0.3641], ["N", 0.5, 0.3333, 0.3641], ["N", 0.6667, 0.6667, 0.3641], ["N", 0.8333, 1.0, 0.3641], ["N", 0.6667, 0.1667, 0.3641], ["N", 0.8333, 0.5, 0.3641], ["N", 0.0, 0.8333, 0.3641], ["N", 1.0, 0.3333, 0.3641], ["H", 0.3333, 1.0, 0.3423], ["H", 0.1667, 0.1667, 0.3423], ["H", 0.3333, 0.5, 0.3423], ["H", 0.5, 0.8333, 0.3423], ["H", 0.6667, 0.6667, 0.3423], ["H", 0.6667, 0.1667, 0.3423], ["H", 0.8333, 0.5, 0.3423], ["H", 0.0, 0.8333, 0.3423], ["H", 1.0, 0.3333, 0.3423], ["Ga", 0.9985, 0.5006, 0.0077], ["Ga", 0.1638, 0.8329, 0.9984], ["Ga", 0.0, 0.9987, 0.0022], ["Ga", 0.168, 0.3314, 0.9947], ["Ga", 0.3242, 0.6584, 0.9996], ["Ga", 0.3317, 0.172, 0.9996], ["Ga", 0.4982, 0.517, 0.0029], ["Ga", 0.6699, 0.8338, 0.0021], ["Ga", 0.4991, 0.9913, 0.0008], ["Ga", 0.6636, 0.3273, 0.996], ["Ga", 0.8274, 0.6628, 0.9992], ["Ga", 0.8316, 0.1644, 0.0009], ["N", 0.164, 0.6691, 0.0145], ["N", 0.3335, 0.0021, 0.0124], ["N", 0.1644, 0.1681, 0.0132], ["N", 0.3212, 0.4935, 0.0144], ["N", 0.4967, 0.8233, 0.014], ["N", 0.5028, 0.3416, 0.0115], ["N", 0.6713, 0.6717, 0.0158], ["N", 0.8342, 0.0016, 0.0151], ["N", 0.6649, 0.1646, 0.0127], ["N", 0.8274, 0.4938, 0.0129], ["N", 0.9966, 0.8299, 0.0133], ["N", 0.0009, 0.3326, 0.0118], ["Ga", 0.1685, 0.6692, 0.0565], ["Ga", 0.3331, 0.0005, 0.0549], ["Ga", 0.1671, 0.168, 0.0552], ["Ga", 0.3307, 0.4986, 0.0556], ["Ga", 0.4996, 0.8316, 0.0558], ["Ga", 0.5009, 0.3344, 0.0545], ["Ga", 0.6678, 0.6676, 0.0567], ["Ga", 0.8334, 0.9998, 0.0565], ["Ga", 0.6663, 0.167, 0.0551], ["Ga", 0.8302, 0.499, 0.0558], ["Ga", 0.9997, 0.8325, 0.0553], ["Ga", 0.0013, 0.3315, 0.0556], ["N", 0.0, 0.5, 0.0692], ["N", 0.1667, 0.8333, 0.0692], ["N", 0.0, 0.0, 0.0692], ["N", 0.1667, 0.3333, 0.0692], ["N", 0.3333, 0.6667, 0.0692], ["N", 0.3333, 0.1667, 0.0692], ["N", 0.5, 0.5, 0.0692], ["N", 0.6667, 0.8333, 0.0692], ["N", 0.5, 0.0, 0.0692], ["N", 0.6667, 0.3333, 0.0692], ["N", 0.8333, 0.6667, 0.0692], ["N", 0.8333, 0.1667, 0.0692], ["Ga", 0.0, 0.5, 0.1111], ["Ga", 0.1667, 0.8333, 0.1111], ["Ga", 0.0, 0.0, 0.1111], ["Ga", 0.1667, 0.3333, 0.1111], ["Ga", 0.3333, 0.6667, 0.1111], ["Ga", 0.3333, 0.1667, 0.1111], ["Ga", 0.5, 0.5, 0.1111], ["Ga", 0.6667, 0.8333, 0.1111], ["Ga", 0.5, 0.0, 0.1111], ["Ga", 0.6667, 0.3333, 0.1111], ["Ga", 0.8333, 0.6667, 0.1111], ["Ga", 0.8333, 0.1667, 0.1111], ["N", 0.1667, 0.6667, 0.1247], ["N", 0.3333, 1.0, 0.1247], ["N", 0.1667, 0.1667, 0.1247], ["N", 0.3333, 0.5, 0.1247], ["N", 0.5, 0.8333, 0.1247], ["N", 0.5, 0.3333, 0.1247], ["N", 0.6667, 0.6667, 0.1247], ["N", 0.8333, 1.0, 0.1247], ["N", 0.6667, 0.1667, 0.1247], ["N", 0.8333, 0.5, 0.1247], ["N", 0.0, 0.8333, 0.1247], ["N", 1.0, 0.3333, 0.1247], ["Ga", 0.1667, 0.6667, 0.1666], ["Ga", 0.3333, 1.0, 0.1666], ["Ga", 0.1667, 0.1667, 0.1666], ["Ga", 0.3333, 0.5, 0.1666], ["Ga", 0.5, 0.8333, 0.1666], ["Ga", 0.5, 0.3333, 0.1666], ["Ga", 0.6667, 0.6667, 0.1666], ["Ga", 0.8333, 1.0, 0.1666], ["Ga", 0.6667, 0.1667, 0.1666], ["Ga", 0.8333, 0.5, 0.1666], ["Ga", 0.0, 0.8333, 0.1666], ["Ga", 1.0, 0.3333, 0.1666], ["N", 0.0, 0.5, 0.1803], ["N", 0.1667, 0.8333, 0.1803], ["N", 0.0, 0.0, 0.1803], ["N", 0.1667, 0.3333, 0.1803], ["N", 0.3333, 0.6667, 0.1803], ["N", 0.3333, 0.1667, 0.1803], ["N", 0.5, 0.5, 0.1803], ["N", 0.6667, 0.8333, 0.1803], ["N", 0.5, 0.0, 0.1803], ["N", 0.6667, 0.3333, 0.1803], ["N", 0.8333, 0.6667, 0.1803], ["N", 0.8333, 0.1667, 0.1803], ["Ga", 0.0, 0.5, 0.2221], ["Ga", 0.1667, 0.8333, 0.2221], ["Ga", 0.0, 0.0, 0.2221], ["Ga", 0.1667, 0.3333, 0.2221], ["Ga", 0.3333, 0.6667, 0.2221], ["Ga", 0.3333, 0.1667, 0.2221], ["Ga", 0.5, 0.5, 0.2221], ["Ga", 0.6667, 0.8333, 0.2221], ["Ga", 0.5, 0.0, 0.2221], ["Ga", 0.6667, 0.3333, 0.2221], ["Ga", 0.8333, 0.6667, 0.2221], ["Ga", 0.8333, 0.1667, 0.2221], ["N", 0.1667, 0.6667, 0.2358], ["N", 0.3333, 1.0, 0.2358], ["N", 0.1667, 0.1667, 0.2358], ["N", 0.3333, 0.5, 0.2358], ["N", 0.5, 0.8333, 0.2358], ["N", 0.5, 0.3333, 0.2358], ["N", 0.6667, 0.6667, 0.2358], ["N", 0.8333, 1.0, 0.2358], ["N", 0.6667, 0.1667, 0.2358], ["N", 0.8333, 0.5, 0.2358], ["N", 0.0, 0.8333, 0.2358], ["N", 1.0, 0.3333, 0.2358], ["H", 0.3333, 1.0, 0.2576], ["H", 0.1667, 0.1667, 0.2576], ["H", 0.3333, 0.5, 0.2576], ["H", 0.5, 0.8333, 0.2576], ["H", 0.6667, 0.6667, 0.2576], ["H", 0.6667, 0.1667, 0.2576], ["H", 0.8333, 0.5, 0.2576], ["H", 0.0, 0.8333, 0.2576], ["H", 1.0, 0.3333, 0.2576], ["P", 0.2802, 0.7205, 0.7633], ["Nd", 0.4232, 0.2651, 0.8479], ["O", 0.6218, 0.4633, 0.6812], ["O", 0.2342, 0.724, 0.8378], ["O", 0.2791, 0.6398, 0.9612], ["O", 0.2111, 0.0828, 0.754], ["O", 0.4044, 0.0565, 0.8407], ["O", 0.192, 0.504, 0.6818], ["O", 0.5, 0.5841, 0.9663], ["O", 0.1301, 0.2691, 0.714], ["O", 0.559, 0.5364, 0.8589], ["Nd", 0.1717, 0.1725, 0.9156], ["O", 0.153, 0.5753, 0.7684], ["P", 0.6196, 0.607, 0.8879], ["O", 0.6877, 0.3163, 0.7999], ["O", 0.3268, 0.7616, 0.7322], ["Nd", 0.6975, 0.9952, 0.8766], ["O", 0.6993, 0.5426, 0.9026], ["O", 0.5527, 0.8298, 0.8411], ["O", 0.5106, 0.4772, 0.6364], ["O", 0.4941, 0.9512, 0.9628], ["O", 0.7691, 0.461, 0.7337], ["Nd", 0.0198, 0.2643, 0.849], ["O", 0.404, 0.7263, 0.7801], ["O", 0.4417, 0.1237, 0.7689], ["O", 0.4919, 0.5787, 0.9064], ["O", 0.7325, 0.831, 0.7808], ["Nd", 0.2932, 0.961, 0.7233], ["O", 0.5603, 0.6968, 0.6862], ["O", 0.9529, 0.5323, 0.9163], ["Nd", 0.6887, 0.2277, 0.7467], ["O", 0.3301, 0.1917, 0.96], ["O", 0.6446, 0.8193, 0.6388], ["O", 0.9039, 0.9896, 0.8489], ["O", 0.1684, 0.9569, 0.9087], ["O", 0.3127, 0.1417, 0.637], ["O", 0.1671, 0.3615, 0.6386], ["O", 0.5107, 0.9837, 0.9006], ["P", 0.0393, 0.9812, 0.8423], ["P", 0.1748, 0.5009, 0.6501], ["Nd", 0.2756, 0.8828, 0.8728], ["O", 0.7251, 0.148, 0.8306], ["O", 0.8475, 0.1421, 0.9607], ["P", 0.3486, 0.1906, 0.7686], ["O", 0.1756, 0.0252, 0.6812], ["Nd", 0.964, 0.8921, 0.7632], ["O", 0.4169, 0.322, 0.749], ["O", 0.6137, 0.0086, 0.7644], ["O", 0.866, 0.6729, 0.7947], ["O", 0.9072, 0.4018, 0.8296], ["Nd", 0.9593, 0.0999, 0.6767], ["Nd", 0.491, 0.9586, 0.806], ["O", 0.9801, 0.0041, 0.9613], ["P", 0.1815, 0.0139, 0.6493], ["Nd", 0.6098, 0.824, 0.7404], ["O", 0.1726, 0.3647, 0.8876], ["Nd", 0.6568, 0.5353, 0.765], ["O", 0.6754, 0.3276, 0.8538], ["O", 0.7989, 0.6364, 0.9611], ["O", 0.2042, 0.436, 0.8259], ["O", 0.0507, 0.0214, 0.6371], ["Nd", 0.8731, 0.6485, 0.7025], ["O", 0.0455, 0.2605, 0.7653], ["O", 0.4897, 0.0011, 0.6383], ["Nd", 0.0413, 0.6375, 0.8089], ["O", 0.2468, 0.8293, 0.7767], ["P", 0.8498, 0.0107, 0.9501], ["O", 0.6921, 0.9566, 0.6852], ["P", 0.6771, 0.8218, 0.6708], ["O", 0.3052, 0.6268, 0.6367], ["O", 0.0413, 0.5025, 0.6396], ["O", 0.8236, 0.8388, 0.6746], ["O", 0.8609, 0.0101, 0.9178], ["O", 0.8573, 0.2356, 0.886], ["Nd", 0.707, 0.742, 0.8238], ["O", 0.4536, 0.5717, 0.7394], ["O", 0.8476, 0.1606, 0.6414], ["O", 0.6473, 0.3065, 0.9561], ["O", 0.9299, 0.048, 0.731], ["O", 0.1556, 0.8343, 0.9596], ["Nd", 0.9627, 0.7457, 0.9282], ["O", 0.0544, 0.9867, 0.8099], ["Nd", 0.3808, 0.4622, 0.7002], ["P", 0.7467, 0.2983, 0.8283], ["O", 0.8933, 0.243, 0.721], ["O", 0.7681, 0.7194, 0.7332], ["O", 0.5293, 0.1116, 0.7092], ["O", 0.0339, 0.8473, 0.8533], ["O", 0.7168, 0.8771, 0.9612], ["Nd", 0.52, 0.4201, 0.9424], ["O", 0.6463, 0.3448, 0.6374], ["O", 0.295, 0.6857, 0.8988], ["O", 0.7132, 0.7635, 0.8834], ["O", 0.3268, 0.2381, 0.7979], ["O", 0.4075, 0.2527, 0.901], ["Nd", 0.3498, 0.6055, 0.857], ["O", 0.1578, 0.1173, 0.8567], ["O", 0.1655, 0.3268, 0.9551], ["O", 0.1651, 0.874, 0.6388], ["Nd", 0.1319, 0.4846, 0.9253], ["P", 0.6382, 0.4743, 0.6492], ["Nd", 0.4785, 0.7628, 0.9366], ["O", 0.0576, 0.8075, 0.727], ["Nd", 0.3729, 0.0299, 0.9381], ["O", 0.5171, 0.5435, 0.8028], ["P", 0.0026, 0.2112, 0.735], ["Nd", 0.7506, 0.3397, 0.906], ["O", 0.7772, 0.605, 0.6394], ["Nd", 0.3004, 0.4504, 0.781], ["Nd", 0.6411, 0.1423, 0.6674]]}, "structure_after_r2scan": {"lattice_angstrom": [[9.567, 5.524, 0.0], [-9.567, 5.524, 0.0], [0.0, 0.0, 46.772]], "sites_fractional": [["Ga", 0.0067, 0.4995, 0.6009], ["Ga", 0.1695, 0.8358, 0.5996], ["Ga", 0.0037, 0.0003, 0.5992], ["Ga", 0.1686, 0.3341, 0.5995], ["Ga", 0.3362, 0.6668, 0.5985], ["Ga", 0.3355, 0.1647, 0.5982], ["Ga", 0.5, 0.4977, 0.5984], ["Ga", 0.6672, 0.832, 0.6012], ["Ga", 0.4979, 0.9964, 0.6005], ["Ga", 0.6676, 0.3309, 0.5986], ["Ga", 0.8297, 0.6606, 0.6005], ["Ga", 0.8386, 0.1668, 0.6034], ["N", 0.1683, 0.6693, 0.5864], ["N", 0.3335, 0.9985, 0.5848], ["N", 0.1687, 0.1683, 0.5858], ["N", 0.3357, 0.4984, 0.5854], ["N", 0.5029, 0.8318, 0.5863], ["N", 0.5013, 0.3309, 0.5853], ["N", 0.6675, 0.6662, 0.5864], ["N", 0.8355, 0.9988, 0.5877], ["N", 0.6706, 0.1656, 0.5874], ["N", 0.8383, 0.4984, 0.5871], ["N", 0.9966, 0.8287, 0.5871], ["N", 0.0011, 0.3321, 0.5864], ["Ga", 0.1666, 0.6672, 0.5445], ["Ga", 0.3337, 0.9996, 0.5439], ["Ga", 0.167, 0.1675, 0.5442], ["Ga", 0.3335, 0.4995, 0.544], ["Ga", 0.5007, 0.8335, 0.5446], ["Ga", 0.5, 0.3328, 0.5439], ["Ga", 0.6671, 0.6674, 0.5446], ["Ga", 0.8333, 0.0003, 0.5453], ["Ga", 0.6677, 0.1662, 0.5452], ["Ga", 0.8347, 0.5, 0.5447], ["Ga", 0.9993, 0.8324, 0.5447], ["Ga", 0.9993, 0.3326, 0.5449], ["N", 0.0, 0.5, 0.5307], ["N", 0.1667, 0.8333, 0.5307], ["N", 0.0, 0.0, 0.5307], ["N", 0.1667, 0.3333, 0.5307], ["N", 0.3333, 0.6667, 0.5307], ["N", 0.3333, 0.1667, 0.5307], ["N", 0.5, 0.5, 0.5307], ["N", 0.6667, 0.8333, 0.5307], ["N", 0.5, 0.0, 0.5307], ["N", 0.6667, 0.3333, 0.5307], ["N", 0.8333, 0.6667, 0.5307], ["N", 0.8333, 0.1667, 0.5307], ["Ga", 0.0, 0.5, 0.4888], ["Ga", 0.1667, 0.8333, 0.4888], ["Ga", 0.0, 0.0, 0.4888], ["Ga", 0.1667, 0.3333, 0.4888], ["Ga", 0.3333, 0.6667, 0.4888], ["Ga", 0.3333, 0.1667, 0.4888], ["Ga", 0.5, 0.5, 0.4888], ["Ga", 0.6667, 0.8333, 0.4888], ["Ga", 0.5, 0.0, 0.4888], ["Ga", 0.6667, 0.3333, 0.4888], ["Ga", 0.8333, 0.6667, 0.4888], ["Ga", 0.8333, 0.1667, 0.4888], ["N", 0.1667, 0.6667, 0.4751], ["N", 0.3333, 1.0, 0.4751], ["N", 0.1667, 0.1667, 0.4751], ["N", 0.3333, 0.5, 0.4751], ["N", 0.5, 0.8333, 0.4751], ["N", 0.5, 0.3333, 0.4751], ["N", 0.6667, 0.6667, 0.4751], ["N", 0.8333, 1.0, 0.4751], ["N", 0.6667, 0.1667, 0.4751], ["N", 0.8333, 0.5, 0.4751], ["N", 0.0, 0.8333, 0.4751], ["N", 1.0, 0.3333, 0.4751], ["Ga", 0.1667, 0.6667, 0.4333], ["Ga", 0.3333, 1.0, 0.4333], ["Ga", 0.1667, 0.1667, 0.4333], ["Ga", 0.3333, 0.5, 0.4333], ["Ga", 0.5, 0.8333, 0.4333], ["Ga", 0.5, 0.3333, 0.4333], ["Ga", 0.6667, 0.6667, 0.4333], ["Ga", 0.8333, 1.0, 0.4333], ["Ga", 0.6667, 0.1667, 0.4333], ["Ga", 0.8333, 0.5, 0.4333], ["Ga", 0.0, 0.8333, 0.4333], ["Ga", 1.0, 0.3333, 0.4333], ["N", 0.0, 0.5, 0.4196], ["N", 0.1667, 0.8333, 0.4196], ["N", 0.0, 0.0, 0.4196], ["N", 0.1667, 0.3333, 0.4196], ["N", 0.3333, 0.6667, 0.4196], ["N", 0.3333, 0.1667, 0.4196], ["N", 0.5, 0.5, 0.4196], ["N", 0.6667, 0.8333, 0.4196], ["N", 0.5, 0.0, 0.4196], ["N", 0.6667, 0.3333, 0.4196], ["N", 0.8333, 0.6667, 0.4196], ["N", 0.8333, 0.1667, 0.4196], ["Ga", 0.0, 0.5, 0.3778], ["Ga", 0.1667, 0.8333, 0.3778], ["Ga", 0.0, 0.0, 0.3778], ["Ga", 0.1667, 0.3333, 0.3778], ["Ga", 0.3333, 0.6667, 0.3778], ["Ga", 0.3333, 0.1667, 0.3778], ["Ga", 0.5, 0.5, 0.3778], ["Ga", 0.6667, 0.8333, 0.3778], ["Ga", 0.5, 0.0, 0.3778], ["Ga", 0.6667, 0.3333, 0.3778], ["Ga", 0.8333, 0.6667, 0.3778], ["Ga", 0.8333, 0.1667, 0.3778], ["N", 0.1667, 0.6667, 0.3641], ["N", 0.3333, 1.0, 0.3641], ["N", 0.1667, 0.1667, 0.3641], ["N", 0.3333, 0.5, 0.3641], ["N", 0.5, 0.8333, 0.3641], ["N", 0.5, 0.3333, 0.3641], ["N", 0.6667, 0.6667, 0.3641], ["N", 0.8333, 1.0, 0.3641], ["N", 0.6667, 0.1667, 0.3641], ["N", 0.8333, 0.5, 0.3641], ["N", 0.0, 0.8333, 0.3641], ["N", 1.0, 0.3333, 0.3641], ["H", 0.3333, 1.0, 0.3423], ["H", 0.1667, 0.1667, 0.3423], ["H", 0.3333, 0.5, 0.3423], ["H", 0.5, 0.8333, 0.3423], ["H", 0.6667, 0.6667, 0.3423], ["H", 0.6667, 0.1667, 0.3423], ["H", 0.8333, 0.5, 0.3423], ["H", 0.0, 0.8333, 0.3423], ["H", 1.0, 0.3333, 0.3423], ["Ga", 0.0009, 0.5038, 0.0068], ["Ga", 0.1624, 0.8326, 0.9987], ["Ga", 0.9992, 0.9996, 0.0011], ["Ga", 0.1666, 0.3333, 0.9946], ["Ga", 0.3256, 0.6591, 0.9992], ["Ga", 0.335, 0.1769, 0.9982], ["Ga", 0.4955, 0.5133, 0.0021], ["Ga", 0.6682, 0.8327, 0.0019], ["Ga", 0.4959, 0.9929, 0.0007], ["Ga", 0.6657, 0.3302, 0.9958], ["Ga", 0.8308, 0.6676, 0.9976], ["Ga", 0.8308, 0.1644, 0.0008], ["N", 0.1663, 0.6701, 0.015], ["N", 0.3315, 0.0042, 0.0124], ["N", 0.1649, 0.1687, 0.0123], ["N", 0.3209, 0.4937, 0.0146], ["N", 0.4967, 0.8256, 0.0138], ["N", 0.5054, 0.3428, 0.0121], ["N", 0.6711, 0.6707, 0.0151], ["N", 0.834, 0.0017, 0.0151], ["N", 0.6646, 0.1663, 0.0127], ["N", 0.8297, 0.4979, 0.0122], ["N", 0.9954, 0.8324, 0.0136], ["N", 0.9995, 0.3335, 0.0122], ["Ga", 0.1687, 0.6692, 0.0563], ["Ga", 0.3327, 0.0012, 0.0545], ["Ga", 0.1671, 0.1678, 0.0545], ["Ga", 0.3307, 0.4987, 0.0554], ["Ga", 0.4994, 0.8318, 0.0554], ["Ga", 0.5011, 0.3346, 0.0543], ["Ga", 0.6679, 0.6675, 0.0559], ["Ga", 0.8336, 0.9998, 0.0561], ["Ga", 0.6662, 0.1672, 0.0548], ["Ga", 0.8303, 0.4997, 0.0552], ["Ga", 0.9991, 0.8328, 0.055], ["Ga", 0.0014, 0.332, 0.0552], ["N", 0.0, 0.5, 0.0692], ["N", 0.1667, 0.8333, 0.0692], ["N", 0.0, 0.0, 0.0692], ["N", 0.1667, 0.3333, 0.0692], ["N", 0.3333, 0.6667, 0.0692], ["N", 0.3333, 0.1667, 0.0692], ["N", 0.5, 0.5, 0.0692], ["N", 0.6667, 0.8333, 0.0692], ["N", 0.5, 0.0, 0.0692], ["N", 0.6667, 0.3333, 0.0692], ["N", 0.8333, 0.6667, 0.0692], ["N", 0.8333, 0.1667, 0.0692], ["Ga", 0.0, 0.5, 0.1111], ["Ga", 0.1667, 0.8333, 0.1111], ["Ga", 0.0, 0.0, 0.1111], ["Ga", 0.1667, 0.3333, 0.1111], ["Ga", 0.3333, 0.6667, 0.1111], ["Ga", 0.3333, 0.1667, 0.1111], ["Ga", 0.5, 0.5, 0.1111], ["Ga", 0.6667, 0.8333, 0.1111], ["Ga", 0.5, 0.0, 0.1111], ["Ga", 0.6667, 0.3333, 0.1111], ["Ga", 0.8333, 0.6667, 0.1111], ["Ga", 0.8333, 0.1667, 0.1111], ["N", 0.1667, 0.6667, 0.1247], ["N", 0.3333, 1.0, 0.1247], ["N", 0.1667, 0.1667, 0.1247], ["N", 0.3333, 0.5, 0.1247], ["N", 0.5, 0.8333, 0.1247], ["N", 0.5, 0.3333, 0.1247], ["N", 0.6667, 0.6667, 0.1247], ["N", 0.8333, 1.0, 0.1247], ["N", 0.6667, 0.1667, 0.1247], ["N", 0.8333, 0.5, 0.1247], ["N", 0.0, 0.8333, 0.1247], ["N", 1.0, 0.3333, 0.1247], ["Ga", 0.1667, 0.6667, 0.1666], ["Ga", 0.3333, 1.0, 0.1666], ["Ga", 0.1667, 0.1667, 0.1666], ["Ga", 0.3333, 0.5, 0.1666], ["Ga", 0.5, 0.8333, 0.1666], ["Ga", 0.5, 0.3333, 0.1666], ["Ga", 0.6667, 0.6667, 0.1666], ["Ga", 0.8333, 1.0, 0.1666], ["Ga", 0.6667, 0.1667, 0.1666], ["Ga", 0.8333, 0.5, 0.1666], ["Ga", 0.0, 0.8333, 0.1666], ["Ga", 1.0, 0.3333, 0.1666], ["N", 0.0, 0.5, 0.1803], ["N", 0.1667, 0.8333, 0.1803], ["N", 0.0, 0.0, 0.1803], ["N", 0.1667, 0.3333, 0.1803], ["N", 0.3333, 0.6667, 0.1803], ["N", 0.3333, 0.1667, 0.1803], ["N", 0.5, 0.5, 0.1803], ["N", 0.6667, 0.8333, 0.1803], ["N", 0.5, 0.0, 0.1803], ["N", 0.6667, 0.3333, 0.1803], ["N", 0.8333, 0.6667, 0.1803], ["N", 0.8333, 0.1667, 0.1803], ["Ga", 0.0, 0.5, 0.2221], ["Ga", 0.1667, 0.8333, 0.2221], ["Ga", 0.0, 0.0, 0.2221], ["Ga", 0.1667, 0.3333, 0.2221], ["Ga", 0.3333, 0.6667, 0.2221], ["Ga", 0.3333, 0.1667, 0.2221], ["Ga", 0.5, 0.5, 0.2221], ["Ga", 0.6667, 0.8333, 0.2221], ["Ga", 0.5, 0.0, 0.2221], ["Ga", 0.6667, 0.3333, 0.2221], ["Ga", 0.8333, 0.6667, 0.2221], ["Ga", 0.8333, 0.1667, 0.2221], ["N", 0.1667, 0.6667, 0.2358], ["N", 0.3333, 1.0, 0.2358], ["N", 0.1667, 0.1667, 0.2358], ["N", 0.3333, 0.5, 0.2358], ["N", 0.5, 0.8333, 0.2358], ["N", 0.5, 0.3333, 0.2358], ["N", 0.6667, 0.6667, 0.2358], ["N", 0.8333, 1.0, 0.2358], ["N", 0.6667, 0.1667, 0.2358], ["N", 0.8333, 0.5, 0.2358], ["N", 0.0, 0.8333, 0.2358], ["N", 1.0, 0.3333, 0.2358], ["H", 0.3333, 1.0, 0.2576], ["H", 0.1667, 0.1667, 0.2576], ["H", 0.3333, 0.5, 0.2576], ["H", 0.5, 0.8333, 0.2576], ["H", 0.6667, 0.6667, 0.2576], ["H", 0.6667, 0.1667, 0.2576], ["H", 0.8333, 0.5, 0.2576], ["H", 0.0, 0.8333, 0.2576], ["H", 1.0, 0.3333, 0.2576], ["P", 0.2957, 0.7413, 0.7661], ["Nd", 0.4391, 0.2794, 0.85], ["O", 0.6354, 0.4756, 0.6825], ["O", 0.2306, 0.7299, 0.8416], ["O", 0.2825, 0.6458, 0.9614], ["O", 0.2296, 0.0963, 0.759], ["O", 0.4238, 0.0731, 0.8445], ["O", 0.2058, 0.5111, 0.6821], ["O", 0.4958, 0.5829, 0.9664], ["O", 0.1474, 0.2678, 0.71], ["O", 0.5619, 0.5539, 0.8586], ["Nd", 0.2177, 0.2083, 0.9193], ["O", 0.1709, 0.593, 0.7705], ["P", 0.6449, 0.6413, 0.8847], ["O", 0.7282, 0.3395, 0.7973], ["O", 0.3415, 0.7914, 0.7355], ["Nd", 0.7156, 0.0149, 0.8752], ["O", 0.7328, 0.5834, 0.8988], ["O", 0.5612, 0.8497, 0.8412], ["O", 0.5177, 0.4779, 0.6376], ["O", 0.4904, 0.9646, 0.9628], ["O", 0.7848, 0.4641, 0.7349], ["Nd", 0.0514, 0.289, 0.853], ["O", 0.4191, 0.7464, 0.7833], ["O", 0.4708, 0.1555, 0.7695], ["O", 0.5377, 0.6318, 0.9071], ["O", 0.7775, 0.8914, 0.7842], ["Nd", 0.2985, 0.9755, 0.7263], ["O", 0.5692, 0.7052, 0.6886], ["O", 0.9745, 0.5612, 0.9144], ["Nd", 0.7034, 0.2244, 0.7437], ["O", 0.3546, 0.2207, 0.9597], ["O", 0.6599, 0.8212, 0.6405], ["O", 0.9334, 0.032, 0.8519], ["O", 0.2266, 0.9987, 0.9139], ["O", 0.3133, 0.1399, 0.6376], ["O", 0.1733, 0.3635, 0.6392], ["O", 0.526, 0.9887, 0.9015], ["P", 0.0599, 0.0044, 0.8487], ["P", 0.1839, 0.5042, 0.6505], ["Nd", 0.2929, 0.8984, 0.8755], ["O", 0.7329, 0.1613, 0.8311], ["O", 0.843, 0.1392, 0.9613], ["P", 0.3699, 0.2136, 0.7707], ["O", 0.1824, 0.0194, 0.6823], ["Nd", 0.9818, 0.9069, 0.768], ["O", 0.4264, 0.3449, 0.7513], ["O", 0.6231, 0.0178, 0.7655], ["O", 0.879, 0.6848, 0.7992], ["O", 0.9308, 0.412, 0.831], ["Nd", 0.9621, 0.1002, 0.6781], ["Nd", 0.5058, 0.9772, 0.8071], ["O", 0.9721, 0.9994, 0.9601], ["P", 0.1831, 0.0114, 0.6502], ["Nd", 0.6169, 0.8182, 0.7473], ["O", 0.1997, 0.3868, 0.8908], ["Nd", 0.6889, 0.5228, 0.7713], ["O", 0.6951, 0.3547, 0.8507], ["O", 0.8037, 0.6488, 0.959], ["O", 0.2306, 0.4564, 0.8277], ["O", 0.0516, 0.0217, 0.6389], ["Nd", 0.8713, 0.6625, 0.7079], ["O", 0.0916, 0.2814, 0.7626], ["O", 0.4836, 0.9918, 0.6382], ["Nd", 0.0597, 0.642, 0.8094], ["O", 0.2597, 0.8453, 0.7811], ["P", 0.8405, 0.0073, 0.9498], ["O", 0.7042, 0.9668, 0.6857], ["P", 0.6864, 0.8272, 0.6731], ["O", 0.3135, 0.6301, 0.6368], ["O", 0.0498, 0.5055, 0.6402], ["O", 0.8313, 0.8422, 0.6787], ["O", 0.8373, 0.0005, 0.9177], ["O", 0.8737, 0.2583, 0.8865], ["Nd", 0.7251, 0.766, 0.8227], ["O", 0.4283, 0.5865, 0.7398], ["O", 0.8484, 0.164, 0.6423], ["O", 0.6583, 0.3188, 0.9553], ["O", 0.9611, 0.0546, 0.732], ["O", 0.1251, 0.8073, 0.9616], ["Nd", 0.9877, 0.7746, 0.9264], ["O", 0.0725, 0.9782, 0.8172], ["Nd", 0.3878, 0.4731, 0.7017], ["P", 0.77, 0.315, 0.8271], ["O", 0.9148, 0.2428, 0.7215], ["O", 0.7671, 0.7159, 0.7417], ["O", 0.5387, 0.1202, 0.7086], ["O", 0.0492, 0.8843, 0.8671], ["O", 0.7076, 0.8754, 0.9619], ["Nd", 0.5801, 0.4779, 0.9407], ["O", 0.6533, 0.3459, 0.6393], ["O", 0.3072, 0.6993, 0.9], ["O", 0.7385, 0.7924, 0.8759], ["O", 0.3584, 0.2652, 0.8007], ["O", 0.4608, 0.2952, 0.9026], ["Nd", 0.3668, 0.6309, 0.8575], ["O", 0.1854, 0.1486, 0.8599], ["O", 0.1575, 0.3303, 0.9554], ["O", 0.1642, 0.8721, 0.6388], ["Nd", 0.1431, 0.5012, 0.9252], ["P", 0.6474, 0.4788, 0.6505], ["Nd", 0.4776, 0.7823, 0.936], ["O", 0.0647, 0.819, 0.7313], ["Nd", 0.4513, 0.104, 0.9343], ["O", 0.5522, 0.5853, 0.7985], ["P", 0.0321, 0.2177, 0.734], ["Nd", 0.7781, 0.3807, 0.9005], ["O", 0.7846, 0.6082, 0.6397], ["Nd", 0.3226, 0.4713, 0.7818], ["Nd", 0.6388, 0.1335, 0.6667]]}, "definitions": "The barrier for holes is the channel's valence edge less the insulator's, and that for electrons is the insulator's conduction edge less the channel's. By our own rule, the glass's valence edge passes over one filled level for every 20 anions, which in oxides usually puts it 0.2 to 0.7 eV under the highest, and with nitrogen can put it further. Its conduction edge passes over up to as many empty levels that are spread over fewer than ten atoms.", "run_times": ["r²SCAN and HSE06 on the channel's crystal in our DFT code (4 atoms): 11 s on 16 vCPUs (Intel Xeon).", "melt, quench and vibrations of the glass with PET-MAD, 6 runs (101 atoms): 1,680 to 4,231 s each on 4 vCPUs (AMD EPYC).", "r²SCAN relaxation of the glass in our DFT code, 6 runs (101 atoms): 338 to 724 s each on 16 vCPUs (Intel Xeon).", "levels of the glass in our DFT code, once with HSE06 and twice with dielectric-dependent PBE0, 6 runs (101 atoms): 313 to 523 s each on 16 vCPUs (Intel Xeon).", "melt and quench of the insulator on the channel with PET-MAD, 10 runs (278 atoms): 534 to 1,595 s each on 16 vCPUs (AMD EPYC, Intel Xeon).", "r²SCAN relaxation of the stack in our DFT code, 10 runs (368 atoms): 575 to 1,674 s each on 16 vCPUs (Intel Xeon)."]}